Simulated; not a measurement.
{"formula": "Fe3Al2Si3O12", "space_group": "Ia-3d", "property": "relaxed structure and ground state", "method": {"name": "AM05", "program": "VASP 6.6.1", "in_general": "The crystal is relaxed with density functional theory in VASP, a plane-wave PAW code, using AM05, a GGA functional, with spin. DFT starts from a learned potential's guess (PET-MAD or PET-OMat) where that lies near the starting structure, and from the starting structure too where the guess goes far. A few collinear magnetic orders are tried wherever a moment survives, and the relaxation keeps the starting symmetry unless such an order lowers it. All this is at 0 K, for perfectly ordered crystals, without zero-point energy, spin–orbit coupling, a Hubbard U or long-range dispersion forces. VASP gives the energies, forces and stresses, and our own optimiser moves the atoms and the cell, with the stress corrected for the finite cutoff.", "caveats": ["The ground state's runs didn't search the filling of the open d or f shell, so a state of lower energy, perhaps with a gap, may have been missed."]}, "values": {"volume_Å3_per_atom": 9.51, "density_g_per_cm3": 4.34, "band_gap_eV": 0.0, "magnetic_order": "antiferromagnetic", "net_spin_moment_μB_per_formula_unit": 0.0, "largest_atomic_spin_moment_μB": 3.44}, "structure": {"cell": {"a": 11.503}, "sites": [["Fe", "24c", 0.125, 0, 0.25], ["Al", "16a", 0, 0, 0], ["Si", "24d", 0.375, 0, 0.25], ["O", "96h", 0.0338, 0.0511, 0.6526]], "relaxed_in": "AM05", "starting_structure": "a measured one from the Crystallography Open Database", "before_relaxation": {"space_group": "Ia-3d", "cell": {"a": 11.525}, "sites": [["Fe", "24c", 0.125, 0, 0.25], ["Al", "16a", 0, 0, 0], ["Si", "24d", 0.375, 0, 0.25], ["O", "96h", 0.034, 0.049, 0.6528]]}}, "measured": ["Measured at 293 K: a = 11.525 Å (Physics and Chemistry of Minerals 19, 121, 1992; COD 9006109). That crystal was made under high pressure. The relaxed volume is 0.6% smaller. In the measured cell, the relaxed fractional coordinates put every atom within 0.03 Å of its measured place."], "notes_on_the_results": {"notes": ["Relaxed Fe₃Al₂Si₃O₁₂: space group Ia-3d, 80 atoms in the primitive cell, 9.51 Å³ per atom, 4.34 g/cm³", "Neighbours: Fe has 8 O (4 at 2.22 and 4 at 2.34 Å). Al has 6 O at 1.89 Å [AlO₆ octahedron]. Si has 4 O at 1.64 Å [SiO₄ tetrahedron, angles 101 to 114°]. O has 1 Si at 1.64 Å, 1 Al at 1.89 Å (Si–O–Al 131°) and 2 Fe at 2.22 and 2.34 Å. The shortest Fe–Si distance is 2.88 Å, Fe–Al 3.22 Å, Al–Si 3.22 Å, Fe–Fe 3.52 Å and Si–Si 3.52 Å.", "Elemental O couldn't be calculated in AM05, so there is no formation energy.", "Magnetism: undecided, since the lowest states are too close to rank with confidence. One has a net moment of 12.0 μB per formula unit, and the results here are for another, which is antiferromagnetic, with no net moment. Spins are parallel out to 3.52 Å, and opposed in all of the Fe–Fe pairs at 5.38 Å and in all at 5.75 Å. The moments within atomic spheres, whose radii are about 0.4 of each atom's shortest bond and so grow with it, are Fe ±3.44, O ±0.06 μB. A doubled cell would be over our limit of 80 atoms, so spins that are one cell apart were parallel in every start.", "This is the lowest state found from five collinear starts. On the structure relaxed from parallel spins, rougher runs with fewer k-points give the states these energies in meV per Fe, by the share of Fe–Fe pairs that are opposed: this order (none at 3.52 Å and all at 5.38 Å), −3.2; parallel, 0; half at 3.52 Å and half at 5.38 Å, +23; 2/3 at 3.52 Å and 2/3 at 5.38 Å, +26. With the full k-points, and relaxed only where that promised a gain, this state lies 3.3 meV per Fe below parallel spins. This order promised next to none, so its structure is the one to which the parallel start relaxed. The list leaves out the state without moments, which lies at +2389.", "Band gap (AM05): none, so it is a metal. Its Fermi level lies about 0.6 eV above a gap of about 1.2 eV, with 12 electrons between them for every 80 atoms, and about 0.3 eV below a gap of about 0.5 eV, with 12 holes between them for every 80 atoms. The density of states at the Fermi level, averaged over about 0.1 eV, is 0.87 per eV per atom."]}, "run_times": {"this_calculation": ["The learned potential PET-OMat, first guess at the structure, which DFT may not use (80 atoms): 12 s on 4 vCPUs (Intel Xeon).", "VASP, AM05 single point, 8 runs (80 atoms): from 2.6 min (3×3×3 k-mesh, light settings) to 27 min (4×4×4 k-mesh, spin-polarised) on 32 vCPUs, summing to 2.0 h.", "The learned potential PET-OMat, finite-difference Hessian to precondition DFT's relaxation (80 atoms): 12 s on 4 vCPUs (AMD EPYC).", "VASP, AM05 relaxation (80 atoms, 3×3×3 k-mesh, spin-polarised, 3 steps): 30 min on 32 vCPUs (AMD EPYC).", "VASP, AM05 single point with band energies (80 atoms, 4×4×4 k-mesh, bands at 19 k-points, spin-polarised): 67 min on 32 vCPUs (Intel Xeon).", "Together these used 116 vCPU-hours."]}}